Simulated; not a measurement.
{"formula": "CsGaH4", "space_group": "P4_2/nmc", "property": "relaxed structure and formation energy", "method": {"name": "r²SCAN", "program": "dft", "known_error": "On compounds other than oxides and halides in our tests, it missed measured formation enthalpies by 0.06 eV per atom and volumes by 1.6% on average. Its competing phases and elements may have used any of our builds. Put on one zero, their energies agreed within 0.13 meV per atom in nine of ten, but about one magnetic run in fifty ended in another state."}, "notes": ["A learned potential took the relaxation's first steps, and DFT finished it. No distortion of lower symmetry was looked for, except any that an order of spins or orbitals brings, so the crystal may be unstable against one.", "The hull is built from a list of measured and predicted phases of these elements, in the same method. Most of those were relaxed by a learned potential and then loosely by DFT, which in a few left the potential's cell as it was.", "The formation energy leaves out zero-point energy, which matters with so much hydrogen.", "The formation energy is relative to bcc Cs, α-Ga and H₂ molecules.", "The relaxed crystal is itself among the listed phases, one from the Materials Project.", "The gap in r²SCAN is typically 20 to 30% too narrow, by our tests."], "structure": {"origin_choice": 2, "cell": {"a": 5.567, "c": 7.794}, "sites": [["Cs", "2a", 0.75, 0.25, 0.75], ["Ga", "2b", 0.75, 0.25, 0.25], ["H", "8g", 0.25, 0.5173, 0.6324]], "relaxed_in": "r²SCAN", "before_relaxation": {"source": "a calculated one from the Materials Project", "space_group": "P4_2/nmc", "origin_choice": 2, "cell": {"a": 5.565, "c": 7.774}, "sites": [["Cs", "2a", 0.75, 0.25, 0.75], ["Ga", "2b", 0.75, 0.25, 0.25], ["H", "8g", 0.25, 0.5166, 0.6322]]}}, "values": {"formation_energy_eV_per_atom": -0.275, "energy_above_hull_meV_per_atom": 0, "cohesive_energy_eV_per_atom": 2.42, "band_gap_eV": 5.06, "gap_is_direct": false, "least_direct_gap_eV": 5.07, "density_g_per_cm3": 2.84, "volume_Å3_per_atom": 20.13, "magnetic_order": "none", "dimensions_of_bonding": 3, "is_polar": false, "nearest_neighbours_Å": {"Ga–H": 1.59, "Cs–H": 3.25}, "neighbours": {"Cs": "12 H (4 at 3.25 and 8 at 3.29 Å)", "Ga": "4 H at 1.59 Å [GaH₄ tetrahedron]", "H": "1 Ga at 1.59 Å and 3 Cs (1 at 3.25 and 2 at 3.29 Å)"}, "shortest_distances_of_other_pairs_Å": {"Cs–Ga": 3.9}, "lowest_mixture_of_other_formulas": [{"formula": "CsGaH3", "space_group": "P-1", "share_of_atoms": 0.833, "formation_energy_eV_per_atom": -0.292, "structure_is_from": "Alexandria"}, {"formula": "H2", "share_of_atoms": 0.167}], "energy_above_that_mixture_meV_per_atom": -32}, "notes_on_the_results": {"notes": ["Another structure of this formula, one from the Materials Project in space group Pnma, lies 3 meV per atom below the crystal, which counts as a tie, and its volume is about 4% smaller.", "No moments survive from a start with parallel spins.", "The band gap is indirect, from Γ to a point near k = (0, 0, 0.31). At their nearest, the two edges' k-points lie 0.25 Å⁻¹ apart. The least direct gap lies at a point near k = (0, 0, 0.3). Here k is in the reciprocal axes of the conventional cell."]}, "run_times": {"relaxation_and_ground_state": ["The learned potential PET-MAD, first guess at the structure, which DFT may not use (12 atoms): 9 s on 4 vCPUs (Intel Xeon).", "r²SCAN single point, 2 runs (12 atoms): 5 s (150 k-points) and 9 s (36 k-points, spin-polarised) on 4 vCPUs.", "r²SCAN relaxation (12 atoms, 36 k-points, 5 steps): 4 s on 16 vCPUs (Intel Xeon).", "r²SCAN single point with band energies, 3 runs (12 atoms, 36 k-points): from 4 s (bands at 15 k-points) to 13 s (bands at 46 k-points) on 4 vCPUs, summing to 24 s.", "Together these used 4.2 vCPU-minutes."]}}